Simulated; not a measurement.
{"formula": "InS", "space_group": "P6_3/mmc", "property": "electric field gradients and quadrupole couplings", "method": {"name": "r²SCAN+rVV10", "program": "dft", "known_error": "In our tests on 74 crystals, 83 quadrupole couplings of various elements lay typically 10% from the measured ones, and within 25% four times in five, though small ones can be far off."}, "notes": ["The gradients are for atoms at rest. Vzz is the tensor's principal value of largest size. A coupling is the size of eQVzz/h, for the isotope's tabulated quadrupole moment Q (Stone, IAEA, INDC(NDS)-0833, 2021).", "Spin–orbit coupling is left out, which can move the gradients at and beside In. In our tests it moved some heavy elements' by next to nothing, and Bi's in Bi₂Se₃ by over half.", "The remaining notes are on the crystal's structure and ground state.", "The gap in r²SCAN+rVV10 is typically 20 to 30% too narrow, by our tests."], "structure": {"cell": {"a": 3.869, "c": 16.309}, "sites": [["In", "4f", "1/3", "2/3", 0.1645], ["S", "4f", "1/3", "2/3", 0.5928]], "relaxed_in": "r²SCAN+rVV10", "starting_structure": "a guess, made by putting other elements into another crystal's structure, and relaxing or resizing it with learned potentials"}, "values": {"sites": {"In": {"Vzz_1e21_V_per_m2": -11.5, "asymmetry": 0.0, "Vzz_axis": "along c (towards a neighbouring In)", "isotope": "115In", "quadrupole_coupling_size_MHz": 214, "highest_NQR_line_MHz": 35.6}, "S": {"Vzz_1e21_V_per_m2": -4.41, "asymmetry": 0.0, "isotope": "33S", "quadrupole_coupling_size_MHz": 7.4, "highest_NQR_line_MHz": 3.7}}}, "ground_state": {"method": "r²SCAN+rVV10", "program": "dft", "energy_above_hull_meV_per_atom": 13, "magnetic_order": "none"}, "notes_on_the_results": {"notes": ["By Löwdin's projections, In's p orbital along the axis of Vzz holds 0.69 electrons, and the two across it 0.47 each on average. These counts move charge from anions to cations, so they compare only between sites with like neighbours, and to about 0.03 electron. In our tests such counts followed large changes of a gradient, but not always those of about 10%.", "The remaining notes are on the crystal's structure and ground state.", "The crystal lies 13 meV per atom above another structure of this formula, a measured one (COD 1540925) in space group Pnnm."]}, "run_times": {"this_property": ["r²SCAN+rVV10 single point with electric field gradients (8 atoms, 300 k-points): 10 s on 4 vCPUs (AMD EPYC).", "r²SCAN+rVV10 single point (8 atoms, 300 k-points): 11 s on 4 vCPUs (AMD EPYC).", "Together these used 84 vCPU-seconds."]}}